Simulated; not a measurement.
{"material": "amorphous As₂₆Se₇₄", "nominal_atomic_percent": {"As": 26.0, "Se": 74.0}, "how_its_cells_were_made": "A learned potential (a NEP) cooled 6 melts of about 100 atoms (starting temperature 1200 K) at 0.7 K/ps, under 0.3 GPa, and another, PET-MAD, annealed them. VASP, in r²SCAN+rVV10 without spin, then relaxed each glass's atoms and volume at 0 K. The melts were cooled under a load, which was chosen to bring six trial glasses near their measured densities. So fast a quench leaves more disorder than a real glass has, and the composition may really crystallise or unmix.", "cell": "Number 4 of 6. One cell's values scatter about the glass's.", "atoms_in_the_cell": {"As": 26, "Se": 74}, "structure": {"method": "A learned potential's quench, last relaxed in r²SCAN+rVV10 by our DFT code.", "cubic_cell_side_angstrom": 14.342, "positions_angstrom": {"As": [[3.37, 3.85, 6.41], [7.97, 10.05, 10.77], [12.95, 4.59, 11.47], [8.75, 10.26, 7.47], [12.89, 3.07, 6.91], [11.11, 8.02, 5.06], [5.57, 3.92, 11.12], [13.59, 5.82, 3.5], [8.31, 0.98, 7.54], [12.16, 14.02, 2.7], [10.22, 13.62, 7.66], [8.78, 5.69, 9.98], [1.47, 10.11, 12.73], [12.4, 9.19, 1.39], [8.93, 8.0, 2.36], [9.78, 11.81, 1.12], [3.15, 3.47, 13.35], [10.81, 11.71, 11.81], [3.22, 6.62, 3.91], [5.3, 0.11, 12.49], [2.33, 6.74, 8.34], [3.67, 11.45, 6.56], [13.41, 11.14, 6.47], [4.6, 0.38, 5.75], [6.12, 7.12, 11.21], [1.44, 13.4, 11.01]], "Se": [[5.05, 2.31, 7.19], [6.9, 0.65, 14.23], [0.7, 10.71, 4.68], [0.26, 12.07, 1.24], [0.3, 3.97, 8.3], [11.11, 10.66, 2.81], [2.79, 8.4, 6.69], [9.37, 4.42, 2.05], [3.04, 5.93, 1.52], [7.78, 0.47, 5.25], [2.34, 8.32, 11.36], [1.22, 12.6, 3.37], [11.72, 5.71, 5.1], [8.22, 6.39, 12.21], [3.57, 7.95, 0.54], [14.07, 1.67, 10.2], [3.41, 12.08, 10.74], [3.22, 1.02, 13.29], [3.4, 11.53, 13.04], [9.83, 14.02, 2.08], [7.09, 11.33, 8.9], [10.79, 7.5, 0.86], [13.69, 2.96, 1.71], [12.51, 8.9, 6.92], [11.12, 3.22, 8.56], [7.64, 9.09, 5.7], [0.79, 5.81, 6.77], [11.78, 13.89, 11.33], [12.14, 10.65, 13.36], [4.35, 10.05, 3.21], [6.14, 1.56, 10.78], [7.56, 9.24, 0.81], [0.07, 7.88, 10.98], [3.16, 4.06, 11.01], [7.57, 11.28, 1.96], [5.46, 4.13, 13.51], [1.8, 0.86, 9.45], [2.26, 1.07, 2.07], [13.71, 8.17, 3.34], [5.23, 7.91, 3.7], [8.45, 11.93, 12.27], [4.31, 5.32, 8.04], [4.51, 9.6, 7.87], [5.9, 9.45, 11.84], [1.48, 9.07, 0.56], [13.76, 6.45, 12.8], [5.34, 11.53, 4.77], [11.02, 4.34, 12.94], [4.56, 13.34, 7.76], [2.17, 0.29, 5.77], [14.31, 2.76, 12.32], [4.49, 4.65, 4.37], [7.86, 2.7, 2.35], [11.0, 6.68, 9.56], [9.02, 7.22, 6.11], [9.34, 3.12, 7.02], [9.24, 12.13, 6.03], [12.06, 2.07, 3.19], [9.72, 2.55, 12.11], [12.64, 5.04, 1.41], [11.31, 8.4, 11.07], [7.1, 2.68, 4.61], [11.61, 0.11, 5.92], [4.56, 1.55, 2.6], [14.06, 12.03, 9.99], [7.68, 6.08, 1.66], [1.49, 1.86, 4.14], [13.47, 14.08, 0.68], [11.06, 10.46, 9.78], [10.72, 0.68, 13.13], [7.23, 7.31, 9.05], [0.67, 10.71, 8.27], [5.77, 14.07, 1.74], [13.5, 0.74, 7.14]]}}, "density": {"method": "The volume that VASP's r²SCAN+rVV10 gave after the learned potential's quench.", "known_error": "It was about 4% under the measured density in 32 chalcogenide glasses and films.", "g_per_cm3": 4.39}, "thermal_conductivity": {"method": "Calculated by the harmonic theory of Allen and Feldman, in r²SCAN+rVV10 without spin, by our plane-wave PAW DFT code. That relaxed the cell's atoms again at its volume, to 0.003 eV/Å, and found its force constants by perturbation theory, at 300 eV and Γ. They were interpolated to 4×4×4 wavevectors, with the long-ranged forces of the Born charges. A mode's diffusivity sums its couplings to the others by the heat flux, and we gave that sum's delta function a Gaussian's standard deviation of 0.35 meV, which is four spacings of the lower half of the modes. The modes have Bose–Einstein statistics, and the structure is frozen at every temperature. Anharmonicity, the long free paths of sound waves, any electrons' heat and a film's interfaces are left out.", "known_error": "It usually reads low, and it failed its check on changes. For about 35 chalcogenide glasses and films at room temperature, it gave a median of about 0.75 of the measured value, and 0.6 to 1.15 for eight in ten. Most bulk selenides read about 0.7, as did Ge₂Sb₂Te₅, the best-measured film, while one laboratory's films and two Te-rich glasses mostly read high. It followed the changes among bulk Ge–Ga–Se glasses, but among like tellurides it did worse than assuming none. Other temperatures are unchecked, and many such glasses soften or crystallise below 600 K.", "at_300_k_w_per_m_k": 0.149, "along_x_y_and_z_at_300_k_w_per_m_k": [0.126, 0.206, 0.115], "by_temperature_w_per_m_k": {"100 K": 0.135, "150 K": 0.143, "200 K": 0.146, "250 K": 0.148, "300 K": 0.149, "400 K": 0.15, "500 K": 0.151, "600 K": 0.151}}, "dielectric_response": {"method": "Perturbation theory in r²SCAN+rVV10 by our DFT code, on one shifted k-point, with the ions' part from the harmonic modes at Γ. One soft mode can dominate that part in a cell.", "known_error": "These weren't checked against measurements, and defect levels in a quenched cell's gap can inflate them. In 99 chalcogenide cells the electronic constant was a median 6% above that of a method in VASP, and the static one 9%. In this cell, the program warned that the k-points may be too few for this response.", "electronic_dielectric_constant": 8.32, "static_dielectric_constant": 10.7, "mean_born_charges_e": {"As": 1.67, "Se": -0.59}}, "run_times": ["r²SCAN+rVV10 relaxation, perturbation theory with a field and Allen–Feldman sums in our DFT code (100 atoms): 1,056 s on 16 vCPUs (AMD EPYC)."]}